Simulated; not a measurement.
{"formula": "BiB2O4F", "space_group": "P3_2", "property": "Bader charges", "method": {"name": "r²SCAN, with Bader's analysis of the density", "program": "our DFT code", "known_error": "In our tests on over 100 crystals, our DFT code's and VASP's mean charges of an element differed by 0.01 e in the median, and by about 0.3 e at most, in perchlorates, where our DFT code's match a calculation with all the electrons."}, "notes": ["Sites are numbered by element in the order of the structure's list, and are given only where an element's atoms differ by 0.05 e or more.", "A Bader charge is not an oxidation state: in a salt it's usually smaller, and in an alloy it also counts how the atoms share the space.", "Our own script averages the atoms' charges, and gives any maximum of the density on a bond between two like atoms of a non-metal or metalloid to those atoms.", "The values leave out spin–orbit coupling.", "The remaining notes are on the crystal's structure and ground state.", "With spin–orbit coupling a gap in r²SCAN is usually too narrow, so it needn't be nearer the real one than the gap without."], "values": {"mean_charges_e": {"Bi": 2.11, "B": 2.45, "O": -1.53, "F": -0.87}, "charges_of_unlike_sites_e": {"O1": -1.59, "O2": -1.42, "O3": -1.58, "O4": -1.56}, "mean_basin_volumes_Å3": {"Bi": 17.7, "B": 1.1, "O": 12.6, "F": 14.1}}, "structure": {"cell": {"a": 6.721, "c": 6.47}, "sites": [["Bi", "3a", 0.0392, 0.4332, 0], ["B", "3a", 0.0171, 0.3967, 0.4508], ["B", "3a", 0.0236, 0.9035, 0.0019], ["O", "3a", 0.0372, 0.0944, 0.886], ["O", "3a", 0.1491, 0.5915, 0.3148], ["O", "3a", 0.1531, 0.3528, 0.6006], ["O", "3a", 0.3113, 0.1093, 0.6408], ["F", "3a", 0.5766, 0.1439, 0.9029]], "relaxed_in": "r²SCAN", "starting_structure": "a measured one from the Crystallography Open Database"}, "ground_state": {"method": "r²SCAN", "program": "our DFT code", "energy_above_hull_meV_per_atom": 0, "magnetic_order": "none"}, "notes_on_the_results": {"notes": ["The remaining notes are on the crystal's structure and ground state.", "Without spin–orbit coupling, a wide gap in r²SCAN of an oxide of Bi is typically within about 10% of the measured edge of absorption."]}, "run_times": {"this_property": ["Our DFT code, r²SCAN single point with Bader charges (24 atoms, 150 k-points): 14 s on 16 vCPUs (AMD EPYC)."]}}